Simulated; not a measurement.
{"formula": "Mg3TiO2(BO3)2", "space_group": "Pmc2_1", "property": "elastic stiffness", "method": {"name": "r²SCAN, from the stresses under strains of about 1% with the atoms relaxed, at 0 K", "program": "dft", "known_error": "In our tests of r²SCAN on semiconductors and insulators without moments, the bulk modulus was typically 6% from the measured one (167 crystals), and the shear modulus 4%, mostly too high (57)."}, "notes": ["The constants are the independent ones, in Voigt's notation, with x along a and y in the plane of a and b.", "The first three moduli are a polycrystal's, as Hill's means of Reuss's and Voigt's bounds, and they give the sound speeds and the Debye temperature. The hydrostatic bulk modulus is a single crystal's, in the limit of zero pressure. The minimum conductivity is Cahill's estimate of what vibrations alone would carry in the same solid fully disordered, at high temperature, and isn't the crystal's.", "An elastically stable crystal can still have unstable vibrations.", "The remaining notes are on the crystal's structure and ground state.", "The gap in r²SCAN is typically 20 to 30% too narrow, by our tests."], "structure": {"cell": {"a": 3.091, "b": 9.391, "c": 9.288}, "sites": [["Mg", "2a", 0, 0.0697, 0], ["Mg", "2a", 0, 0.3205, 0.4737], ["Mg", "2b", 0.5, 0.4355, 0.2045], ["Ti", "2b", 0.5, 0.184, 0.7091], ["B", "2a", 0, 0.3808, 0.9302], ["B", "2b", 0.5, 0.121, 0.2728], ["O", "2a", 0, 0.1299, 0.6026], ["O", "2a", 0, 0.2464, 0.8582], ["O", "2a", 0, 0.3833, 0.0746], ["O", "2a", 0, 0.4971, 0.3496], ["O", "2b", 0.5, 0.007, 0.8521], ["O", "2b", 0.5, 0.1114, 0.1278], ["O", "2b", 0.5, 0.2501, 0.3427], ["O", "2b", 0.5, 0.3555, 0.6241]], "relaxed_in": "r²SCAN", "starting_structure": "a calculated one from the Materials Project"}, "values": {"bulk_modulus_GPa": 147, "shear_modulus_GPa": 72.6, "young_modulus_GPa": 187, "poisson_ratio": 0.29, "elastically_stable": true, "elastic_constants_GPa": {"C11": 244, "C12": 91.8, "C13": 72.8, "C22": 272, "C23": 88.9, "C33": 307, "C44": 100, "C55": 43.8, "C66": 52.3}, "density_g_per_cm3": 3.33, "hydrostatic_bulk_modulus_GPa": 147, "bulk_modulus_bounds_GPa": [147, 148], "shear_modulus_bounds_GPa": [68.1, 77.2], "universal_anisotropy_index": 0.68, "bulk_over_shear_modulus": 2.03, "young_moduli_along_x_y_z_GPa": [206, 224, 269], "linear_compressibilities_along_x_y_z_per_TPa": [2.71, 2.11, 2.01], "longitudinal_sound_speed_km_per_s": 8.56, "transverse_sound_speed_km_per_s": 4.67, "mean_sound_speed_km_per_s": 5.21, "debye_temperature_K": 729, "minimum_lattice_thermal_conductivity_W_per_m_K": 2.2}, "measured": ["Measured on Mg3TiB2O8 (warwickite, Pnma): density 3.35 g/cm³."], "ground_state": {"method": "r²SCAN", "program": "dft", "energy_above_hull_meV_per_atom": 10, "magnetic_order": "none"}, "run_times": {"this_property": ["r²SCAN relaxation in a fixed cell for the elastic constants, 7 runs (28 atoms, 84 k-points): from 71 s to 3.6 min (both of those: 6 steps) on 4 vCPUs (Intel Xeon), summing to 14 min."]}}